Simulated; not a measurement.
{"formula": "CsBiO3", "space_group": "R-3", "property": "band gap", "method": {"name": "HSE06, without phonons or spin–orbit coupling, but for the values that name the coupling", "program": "dft", "known_error": "In our tests on 150 semiconductors to which it gave 1 to 4 eV, HSE06 missed the measured gap by 0.3 eV on average, and was up to about 1 eV too narrow in ionic ones."}, "notes": ["HSE06's band edges were sought on its k-mesh, at points where the ground state's bands lie at or near their edges, and where its own levels pointed to a narrower gap. So a place that symmetry doesn't fix is usually taken from those bands, and is only rough.", "The change that spin–orbit coupling makes to the gap is from HSE06 made self-consistent with it.", "Coordinates of k are in the reciprocal axes of the conventional cell."], "values": {"band_gap_eV": 2.41, "gap_type": "indirect", "valence_top_at": "near k = (0.49, −0.19, 0.46)", "conduction_bottom_at": "Γ", "least_direct_gap_eV": 2.55, "least_direct_gap_at": "Γ", "band_gap_with_spin_orbit_eV": 2.44, "least_direct_gap_with_spin_orbit_eV": 2.57}, "structure": {"cell": {"a": 5.794, "c": 20.893}, "sites": [["Cs", "6c", 0, 0, 0.1332], ["Bi", "6c", 0, 0, 0.335], ["O", "18f", 0.0036, 0.419, 0.9408]], "relaxed_in": "r²SCAN", "starting_structure": "a calculated one from the Open Quantum Materials Database"}, "ground_state": {"method": "r²SCAN", "program": "dft", "energy_above_hull_meV_per_atom": 0, "band_gap_eV": 1.58, "band_gap_with_spin_orbit_eV": 1.61, "magnetic_order": "none"}, "run_times": {"this_property": ["HSE06 single point with band energies, 2 runs (10 atoms, bands at 1 k-point): 9 s (25 k-points) and 17 s (4×4×4 k-mesh) on 16 vCPUs.", "HSE06+SOC single point with band energies (10 atoms, 25 k-points, bands at 1 k-point): 49 s on 16 vCPUs (Intel Xeon).", "Together these used 20 vCPU-minutes."]}}